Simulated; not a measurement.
{"formula": "CsTcO4", "space_group": "Pnma", "property": "relaxed structure and formation energy", "method": {"name": "r²SCAN", "program": "dft", "known_error": "On oxides and halides in our tests, it missed measured formation enthalpies by 0.07 eV per atom and volumes by 1% on average. Its competing phases and elements may have used one too. Put on one zero, their energies agreed within 0.13 meV per atom in nine of ten, but about one magnetic run in fifty ended in another state."}, "notes": ["A learned potential took the relaxation's first steps, and DFT finished it. No distortion of lower symmetry was looked for, except any that an order of spins or orbitals brings, so the crystal may be unstable against one.", "The hull is built from a list of measured and predicted phases of these elements, in the same method. Most of those were relaxed by a learned potential and then loosely by DFT, which in a few left the potential's cell as it was.", "In our tests the cohesive energies of 22 transition metals missed by 0.4 eV per atom on average, and a compound carries its elements' errors in proportion.", "The density takes Tc's mass number as 98.", "A label such as O1 counts that element's sites, in the structure's order.", "The formation energy is relative to bcc Cs, hcp Tc and O₂ molecules.", "Technetium has no stable isotope, so this crystal is radioactive.", "The gap in r²SCAN is typically 20 to 30% too narrow, by our tests."], "values": {"formation_energy_eV_per_atom": -1.86, "energy_above_hull_meV_per_atom": 0, "cohesive_energy_eV_per_atom": 4.91, "band_gap_eV": 4.04, "gap_is_direct": false, "least_direct_gap_eV": 4.08, "density_g_per_cm3": 4.02, "volume_Å3_per_atom": 20.3, "magnetic_order": "none", "dimensions_of_bonding": 3, "is_polar": false, "nearest_neighbours_Å": {"Tc–O": 1.71, "Cs–O": 3.12}, "neighbours": {"Cs": "10 O at 3.12 to 3.53 Å [2 more O at 3.88 Å]", "Tc": "4 O (3 at 1.71 and 1 at 1.72 Å) [TcO₄ tetrahedron]", "O1": "1 Tc at 1.71 Å and 1 Cs at 3.12 Å", "O2": "1 Tc at 1.72 Å and 3 Cs (1 at 3.15 and 2 at 3.24 Å)", "O3": "1 Tc at 1.71 Å and 3 Cs (1 at 3.14, 1 at 3.18 and 1 at 3.53 Å)"}, "lowest_mixture_of_other_formulas": [{"formula": "Cs3Tc2O8", "space_group": "R-3m", "share_of_atoms": 0.722, "formation_energy_eV_per_atom": -1.882, "structure_is_from": "Alexandria"}, {"formula": "Tc2O7", "space_group": "Pbca", "share_of_atoms": 0.25, "formation_energy_eV_per_atom": -1.381, "structure_is_from": "the Materials Project"}, {"formula": "O2", "space_group": "C2/m", "share_of_atoms": 0.028, "formation_energy_eV_per_atom": -0.028, "structure_is_from": "the Materials Project"}], "energy_above_that_mixture_meV_per_atom": -155}, "structure": {"cell": {"a": 5.681, "b": 5.984, "c": 14.335}, "sites": [["Cs", "4c", 0.0286, 0.25, 0.1276], ["Tc", "4c", 0.4523, 0.25, 0.8812], ["O", "4c", 0.1289, 0.25, 0.522], ["O", "4c", 0.1616, 0.25, 0.9145], ["O", "8d", 0.0079, 0.0159, 0.684]], "relaxed_in": "r²SCAN", "before_relaxation": {"source": "a calculated one from the Materials Project", "space_group": "Pnma", "cell": {"a": 5.664, "b": 5.975, "c": 14.255}, "sites": [["Cs", "4c", 0.0272, 0.25, 0.1273], ["Tc", "4c", 0.4541, 0.25, 0.881], ["O", "4c", 0.1263, 0.25, 0.5207], ["O", "4c", 0.1617, 0.25, 0.9124], ["O", "8d", 0.0127, 0.0161, 0.684]]}}, "notes_on_the_results": {"notes": ["Another structure of this formula, one built by analogy with a form of RbTcO₄, in space group I4_1/a, lies 6 meV per atom above the crystal.", "The relaxed crystal is itself among the listed phases, one from the Materials Project, and the Materials Project or the COD lists a sample in its space group.", "No moments survive from a start with parallel spins.", "The band gap is indirect, from a point near k = (0.33, 0, 0) to Γ. The least direct gap lies at Γ. Here k is in the reciprocal axes of the conventional cell."]}, "run_times": {"relaxation_and_ground_state": ["r²SCAN single point (24 atoms, 18 k-points, spin-polarised): 34 s on 4 vCPUs (AMD EPYC).", "r²SCAN single point (24 atoms, 80 k-points): 17 s on 16 vCPUs (AMD EPYC).", "r²SCAN relaxation (24 atoms, 18 k-points, 6 steps): 13 s on 16 vCPUs (AMD EPYC).", "r²SCAN single point with band energies (24 atoms, 18 k-points, bands at 48 k-points): 11 s on 16 vCPUs (AMD EPYC).", "r²SCAN single point with band energies (24 atoms, 18 k-points, bands at 11 k-points): 13 s on 4 vCPUs (AMD EPYC).", "Together these used 14 vCPU-minutes."]}}